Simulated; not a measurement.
{"material": "amorphous Ta₅₇La₃₅Ti₈ oxide", "family": "optical oxide films and glasses", "design": {"base": "Ta", "second": "Ti", "second_percent": 8, "third": "La", "third_percent": 35, "fourth": null, "fourth_percent": 0}, "nominal_atomic_percent": {"La": 11.25, "O": 67.85, "Ta": 18.33, "Ti": 2.57}, "method": "One cell of this glass, which learned potentials quenched from the melt and DFT then relaxed. One cell's values scatter about the glass's. Springs kept the hot anions from pairing. So fast a quench leaves more disorder than a real glass has, and the composition may really crystallise or unmix. VASP then calculated the cells in r²SCAN+rVV10 at one k-point, without spin. A cell counts as relaxed if no force is over 0.15 eV/Å. A learned potential proposes how the ions follow a strain or a field, and directions in which it slides are pinned. That can leave one cell's modulus a fifth too high. The moduli are Voigt's averages, an upper bound. Neighbours are counted within 1.32 times the cation's usual distance to its three nearest anions, and their means are over the cations. The mean bond length averages each kind of bond's median. The formation energy is from the elements' crystals and molecules, whose runs had their own cutoff and k-meshes, with no correction. The electrons' responses are plain r²SCAN's. The spectrum is of independent electrons on a finer mesh, with the empty bands raised by HSE06's shift. Tauc's line is fitted where α is 30,000 to 200,000 per cm, and no gap is given where it ends well below the cells' lowest transitions. The index is at 633 nm, from ε∞ in a finite field, with that spectrum's dispersion.", "check_against_measurements": {"summary": "Against measurements on dense films and bulk glasses of oxides and oxynitrides, this method's mean error, and its root-mean-square error in a change, were: density 1% low and 5% (45 cases); Young's modulus 18% low and 21% (29 cases); index 1% high and 3% (34 cases); dielectric constant κ 3% low and 37% (76 cases); Tauc gap 13% low and 23% (31 cases, and 1 with no value). Over amorphous materials of all sorts, they were 1% high and 2% for 50 bond lengths, and 1% high and 13% for 53 coordination numbers. No formation energy or thermal conductivity was compared.", "properties": {"density": {"bar": "met", "least_change_taken_as_resolved": "12%"}, "Young's modulus": {"bar": "missed, with an error in a change of 21% (23% among films), against a bar of 11% and 64% for predicting no change", "least_change_taken_as_resolved": "26%"}, "refractive index": {"bar": "missed, with an error in a change of 4.1% among films, against a bar of 3.5% and 19% for predicting no change", "least_change_taken_as_resolved": "7%"}, "dielectric constant κ": {"bar": "missed, with an error in a change of 37% (45% among films), against a bar of 15% and 90% for predicting no change", "least_change_taken_as_resolved": "57%"}, "Tauc gap": {"bar": "missed, with an error in a change of 23%, against a bar of 9% and 39% for predicting no change", "least_change_taken_as_resolved": "26%"}, "mean bond length": {"bar": "missed, with an error in a change of 2.7% among films, against a bar of 2% and 22% for predicting no change", "least_change_taken_as_resolved": "4%"}, "mean coordination number": {"bar": "missed, with an error in a change of 13% (15% among films), against a bar of 10% and 69% for predicting no change", "least_change_taken_as_resolved": "17%"}}}, "known_limit": "In the comparison with measurements, five of nine films with much La or Zr had a calculated κ of 1.6 to 1.8 times the measured one, though two of LaLuO₃ had a third too little. So a rise in κ that comes from adding either may not be real.", "atoms_in_the_cell": {"La": 12, "O": 67, "Ta": 18, "Ti": 2}, "density_g_per_cm3": 7.073, "youngs_modulus_gpa": 79.451, "mean_coordination": 6.281, "mean_bond_length_angstrom": 2.207, "formation_energy_ev_per_atom": -3.364, "static_dielectric_constant": 22.508, "refractive_index": 2.07, "tauc_gap_ev": 5.026, "bulk_modulus_gpa": 67.379, "shear_modulus_gpa": 30.477, "electronic_dielectric_constant": 4.137, "hse06_gap_between_levels_at_gamma_ev": 4.99, "failures": [], "structure_from_the_learned_potential": {"cubic_cell_side_angstrom": 11.374, "positions_angstrom": {"La": [[8.294, 6.525, 4.781], [9.693, 11.117, 2.69], [5.838, 1.333, 0.149], [8.879, 10.593, 10.329], [3.876, 0.963, 5.911], [7.493, 1.168, 7.724], [10.324, 10.593, 6.504], [2.721, 5.441, 8.21], [2.189, 11.132, 11.169], [1.042, 5.576, 2.971], [4.234, 7.522, 4.739], [6.292, 6.803, 9.714]], "O": [[2.091, 4.619, 10.232], [7.84, 7.435, 2.676], [1.53, 1.048, 9.003], [3.864, 2.54, 10.935], [6.747, 10.458, 0.588], [6.373, 7.566, 5.969], [8.966, 9.287, 1.146], [5.584, 6.227, 3.161], [11.121, 9.035, 2.707], [2.323, 1.514, 4.208], [7.562, 10.258, 3.283], [8.278, 7.614, 8.381], [7.444, 1.672, 3.13], [8.253, 10.286, 8.013], [10.078, 6.139, 7.092], [5.05, 0.171, 3.877], [2.601, 9.353, 9.384], [3.317, 5.412, 4.079], [5.762, 8.956, 8.502], [1.222, 1.837, 0.494], [6.266, 7.616, 0.616], [5.204, 5.631, 7.86], [10.497, 6.59, 1.428], [3.128, 7.675, 7.065], [5.299, 9.034, 2.822], [0.053, 11.11, 4.309], [7.743, 4.621, 2.941], [7.38, 0.895, 9.944], [4.394, 11.149, 10.251], [3.31, 6.475, 1.614], [4.035, 0.477, 1.437], [8.104, 5.852, 0.101], [10.997, 9.057, 8.202], [9.559, 0.846, 0.621], [6.74, 3.335, 8.227], [6.854, 4.529, 5.448], [0.411, 3.593, 4.747], [1.224, 7.807, 0.294], [11.297, 10.205, 0.084], [1.994, 10.425, 2.388], [3.964, 6.918, 10.095], [10.392, 5.619, 9.761], [2.738, 3.993, 1.887], [9.179, 3.583, 0.634], [4.044, 3.302, 6.794], [5.554, 4.878, 0.946], [6.507, 10.413, 5.973], [0.36, 3.766, 7.592], [10.853, 2.585, 10.12], [5.175, 0.424, 7.822], [9.975, 0.856, 8.29], [8.725, 0.467, 5.215], [1.799, 7.68, 3.735], [3.048, 10.41, 7.21], [0.183, 4.259, 0.914], [1.511, 5.823, 6.07], [0.971, 9.247, 5.935], [0.978, 7.094, 8.495], [10.501, 5.761, 4.502], [6.315, 1.944, 5.516], [3.678, 9.273, 0.835], [5.188, 3.365, 3.26], [9.969, 8.035, 10.477], [0.318, 1.386, 6.342], [8.82, 8.703, 5.841], [3.195, 9.818, 4.431], [10.953, 1.884, 2.693]], "Ta": [[5.717, 4.1, 6.944], [0.565, 1.715, 4.451], [1.302, 9.441, 3.965], [6.956, 0.262, 4.488], [7.33, 8.911, 6.96], [3.087, 7.622, 0.226], [1.781, 8.74, 7.698], [4.395, 10.3, 8.621], [0.105, 1.996, 8.411], [6.969, 9.026, 1.758], [6.917, 5.87, 1.707], [10.65, 2.365, 0.695], [10.268, 7.31, 8.674], [11.32, 5.003, 6.099], [2.369, 3.361, 0.165], [9.97, 5.291, 0.161], [10.823, 8.551, 0.809], [3.953, 10.448, 2.626]], "Ti": [[4.256, 4.933, 2.656], [6.787, 3.237, 3.913]]}}, "structure_relaxed_by_dft": {"cubic_cell_side_angstrom": 11.267, "positions_angstrom": {"La": [[8.269, 6.515, 4.703], [9.52, 11.048, 2.743], [5.807, 1.417, 0.273], [8.714, 10.467, 10.314], [3.578, 0.971, 5.983], [7.42, 1.18, 7.683], [10.262, 10.53, 6.479], [2.766, 5.316, 8.047], [2.173, 11.023, 11.119], [1.038, 5.523, 2.844], [4.155, 7.384, 4.732], [6.244, 6.576, 9.547]], "O": [[2.01, 4.521, 10.032], [7.75, 7.373, 2.627], [1.597, 1.131, 9.007], [3.782, 2.434, 10.803], [6.677, 10.419, 0.639], [6.345, 7.559, 5.873], [8.841, 9.185, 1.168], [5.506, 6.164, 3.062], [10.935, 8.92, 2.764], [2.362, 1.558, 3.994], [7.421, 10.154, 3.325], [8.195, 7.515, 8.315], [7.355, 1.624, 3.075], [8.269, 10.221, 7.985], [9.971, 6.119, 6.966], [4.945, 0.184, 3.967], [2.635, 9.106, 9.454], [3.296, 5.281, 4.004], [5.77, 8.85, 8.468], [1.149, 1.764, 0.542], [6.17, 7.561, 0.573], [5.176, 5.573, 7.561], [10.347, 6.501, 1.478], [3.147, 7.622, 7.029], [5.198, 8.935, 2.863], [0.066, 11.036, 4.296], [7.726, 4.587, 2.821], [7.281, 0.922, 9.892], [4.412, 11.009, 10.225], [3.295, 6.374, 1.494], [4.002, 0.504, 1.505], [7.997, 5.827, 0.003], [10.946, 8.991, 8.205], [9.372, 0.846, 0.655], [6.738, 3.398, 8.128], [6.845, 4.548, 5.299], [0.405, 3.581, 4.702], [1.181, 7.678, 0.34], [11.158, 10.109, 0.116], [1.923, 10.311, 2.378], [3.958, 6.73, 9.935], [10.286, 5.477, 9.576], [2.692, 3.924, 1.795], [9.05, 3.589, 0.611], [3.949, 3.253, 6.771], [5.524, 4.755, 0.832], [6.502, 10.368, 6.023], [0.447, 3.817, 7.492], [10.75, 2.565, 10.033], [5.062, 0.388, 7.741], [9.914, 1.048, 8.023], [8.657, 0.507, 5.17], [1.85, 7.595, 3.631], [2.857, 10.332, 7.333], [0.188, 4.225, 0.843], [1.569, 5.863, 5.932], [0.927, 9.055, 5.903], [0.966, 6.954, 8.435], [10.447, 5.758, 4.383], [6.25, 2.037, 5.507], [3.623, 9.169, 0.877], [5.18, 3.313, 3.123], [9.867, 7.855, 10.428], [0.717, 1.364, 6.296], [8.814, 8.645, 5.817], [3.102, 9.782, 4.487], [10.79, 1.912, 2.683]], "Ta": [[5.698, 3.97, 6.75], [0.627, 1.716, 4.378], [1.243, 9.313, 3.955], [6.817, 0.284, 4.519], [7.311, 8.819, 6.948], [3.059, 7.561, 0.123], [1.75, 8.633, 7.691], [4.363, 10.158, 8.621], [0.192, 2.078, 8.334], [6.854, 8.947, 1.775], [6.826, 5.825, 1.624], [10.495, 2.339, 0.718], [10.202, 7.205, 8.607], [11.264, 5.038, 5.989], [2.273, 3.279, 0.092], [9.862, 5.271, 0.113], [10.701, 8.451, 0.855], [3.869, 10.356, 2.674]], "Ti": [[4.203, 4.848, 2.546], [6.782, 3.242, 3.793]]}}, "run_times": ["melt and quench on the learned potential PET-MAD-S 1.6 (with VASP's single points, to correct its pressure), 6 runs (99 to 103 atoms): 5,740 to 8,713 s each on 4 vCPUs (AMD EPYC, Intel Xeon).", "r²SCAN+rVV10 relaxation in VASP, 6 runs (99 to 103 atoms): 682 to 5,360 s each on 16 vCPUs (AMD EPYC, Intel Xeon).", "r²SCAN response to a field in VASP, 4 runs (99 to 103 atoms): 2,038 to 3,332 s each on 16 vCPUs (AMD EPYC, Intel Xeon).", "r²SCAN+rVV10 force constants in VASP, 4 runs (99 to 103 atoms): 922 to 2,161 s each on 16 vCPUs (AMD EPYC).", "r²SCAN+rVV10 elastic constants in VASP, 6 runs (99 to 103 atoms): 2,062 to 4,241 s each on 16 vCPUs (AMD EPYC).", "HSE06 levels in VASP, 4 runs (99 to 103 atoms): 428 to 599 s each on 16 vCPUs (AMD EPYC, Intel Xeon).", "r²SCAN optical spectrum in VASP, 4 runs (99 to 103 atoms): 873 to 2,032 s each on 16 vCPUs (AMD EPYC, Intel Xeon).", "r²SCAN response to a field in VASP (again, by damped steps, as the Born charges had missed their sum rule) (99 atoms): 2,439 s on 16 vCPUs (Intel Xeon)."]}